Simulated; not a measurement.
{"formula": "HfNbV", "space_group": "Imma", "property": "Bader charges", "method": {"name": "r²SCAN, with Bader's analysis of the density", "program": "our DFT code", "known_error": "In our tests on over 100 crystals, our DFT code's and VASP's mean charges of an element differed by 0.01 e in the median, and by about 0.3 e at most, in perchlorates, where our DFT code's match a calculation with all the electrons."}, "notes": ["A Bader charge is not an oxidation state: in a salt it's usually smaller, and in an alloy it also counts how the atoms share the space.", "Our own script averages the atoms' charges, and gives any maximum of the density on a bond between two like atoms of a non-metal or metalloid to those atoms.", "Electrons between the atoms, as in an electride, count as an atom's unless the density has a maximum there.", "The values leave out spin–orbit coupling.", "The remaining notes are on the crystal's structure and ground state.", "r²SCAN can give a metal moments that are too large, or that the real one lacks, and can choose the wrong order."], "caution": "The crystal's structure or ground state is in some doubt; see the notes after the results.", "values": {"mean_charges_e": {"Hf": 1.02, "Nb": -0.78, "V": -0.23}, "mean_basin_volumes_Å3": {"Hf": 17.2, "Nb": 21.5, "V": 16.1}}, "structure": {"cell": {"a": 5.499, "b": 5.475, "c": 7.289}, "sites": [["Hf", "4e", 0, 0.25, 0.6182], ["Nb", "4a", 0, 0, 0], ["V", "4c", 0.25, 0.25, 0.25]], "relaxed_in": "r²SCAN", "starting_structure": "a calculated one from the Alexandria database"}, "ground_state": {"method": "r²SCAN", "program": "our DFT code", "energy_above_hull_meV_per_atom": 66, "magnetic_order": "antiferromagnetic"}, "notes_on_the_results": {"notes": ["The remaining notes are on the crystal's structure and ground state.", "Against the structure on which the magnetic orders were first compared, the lowest one's relaxation strains the crystal by up to 2.9%."]}, "run_times": {"this_property": ["Our DFT code, r²SCAN single point with Bader charges (12 atoms, 392 k-points, spin-polarised): 49 s on 16 vCPUs (AMD EPYC)."]}}